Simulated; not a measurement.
{"formula": "NbFe2B2", "space_group": "I4/mmm", "property": "relaxed structure and formation energy", "method": {"name": "r²SCAN", "program": "dft", "known_error": "On magnetic metals in our tests, it missed measured formation enthalpies by 0.08 eV per atom and volumes by 2% on average. Its competing phases and elements may have used any of our builds. Put on one zero, their energies agreed within 0.13 meV per atom in nine of ten, but about one magnetic run in fifty ended in another state."}, "notes": ["A learned potential took the relaxation's first steps, and DFT finished it. No distortion of lower symmetry was looked for, except any that an order of spins or orbitals brings, so the crystal may be unstable against one.", "The hull is built from a list of measured and predicted phases of these elements, in the same method. Most of those were relaxed by a learned potential and then loosely by DFT, which in a few left the potential's cell as it was.", "In our tests the cohesive energies of 22 transition metals missed by 0.4 eV per atom on average, and a compound carries its elements' errors in proportion.", "The states at the Fermi level are averaged over about 0.1 eV.", "The formation energy is relative to bcc Nb, ferromagnetic bcc Fe and α-rhombohedral B.", "Our list of phases has no other structure of this formula, so none was compared.", "r²SCAN puts the magnetic metals Cr, Fe and Co too low in energy beside many of their compounds, so one that has been made can seem unstable, most of all where that element is among its competing phases. In our tests, the formation energies of CoSb, Co₂P, Zr₂Co, HfCo₂, FeGe, FeSi and Cr₃Si lay about 0.1 to 0.2 eV per atom above measured ones, but those of Pt's alloys with Cr or Fe (CrPt₃, FePt, FePt₃ and Fe₃Pt) lay about as far below.", "r²SCAN can give a metal moments that are too large, or that the real one lacks, and can choose the wrong order."], "structure": {"cell": {"a": 3.304, "c": 9.209}, "sites": [["Nb", "2a", 0, 0, 0], ["Fe", "4d", 0, 0.5, 0.25], ["B", "4e", 0, 0, 0.4051]], "relaxed_in": "r²SCAN", "before_relaxation": {"source": "a calculated one from the Open Quantum Materials Database", "space_group": "I4/mmm", "cell": {"a": 3.332, "c": 9.013}, "sites": [["Nb", "2a", 0, 0, 0], ["Fe", "4d", 0, 0.5, 0.25], ["B", "4e", 0, 0, 0.4015]]}}, "values": {"formation_energy_eV_per_atom": -0.443, "energy_above_hull_meV_per_atom": 45, "cohesive_energy_eV_per_atom": 6.07, "band_gap_eV": 0.0, "states_at_fermi_level_per_eV_per_atom": 0.39, "unenhanced_sommerfeld_coefficient_mJ_per_K2_per_mol_of_atoms": 0.93, "density_g_per_cm3": 7.47, "volume_Å3_per_atom": 10.05, "magnetic_order": "antiferromagnetic", "kind_of_order_is_decided_in_this_method": true, "net_moment_μB_per_formula_unit": 0.0, "dimensions_of_bonding": 3, "is_polar": false, "nearest_neighbours_Å": {"B–B": 1.75, "Fe–B": 2.18, "Nb–B": 2.49}, "neighbours": {"Nb": "8 B at 2.49 Å, 8 Fe at 2.83 Å and 4 Nb at 3.30 Å", "Fe": "4 B at 2.18 Å, 4 Fe at 2.34 Å and 4 Nb at 2.83 Å [FeB₄ tetrahedron, angles 98 to 115°]", "B": "1 B at 1.75 Å, 4 Fe at 2.18 Å and 4 Nb at 2.49 Å"}, "lowest_mixture_of_other_formulas": [{"formula": "Nb3B4", "space_group": "Immm", "share_of_atoms": 0.467, "formation_energy_eV_per_atom": -0.837, "structure_is_from": "the Materials Project"}, {"formula": "Fe2B", "space_group": "I4/mcm", "share_of_atoms": 0.4, "formation_energy_eV_per_atom": -0.243, "structure_is_from": "the Materials Project"}, {"formula": "Fe", "share_of_atoms": 0.133}], "energy_above_that_mixture_meV_per_atom": 45}, "run_times": {"relaxation_and_ground_state": ["The learned potential PET-OMat, first guess at the structure, which DFT may not use (5 atoms): 7 s on 4 vCPUs (AMD EPYC).", "r²SCAN single point, 17 runs: from 5 s (5 atoms, 200 k-points, spin-polarised) to 25 s (5 atoms, 1,728 k-points, spin-polarised) on 4 vCPUs (AMD EPYC), summing to 3.9 min.", "r²SCAN single point, 8 runs (spin-polarised): from 10 s (10 atoms, 576 k-points, light settings) to 26 s (20 atoms, 512 k-points) on 16 vCPUs (AMD EPYC), summing to 1.9 min.", "r²SCAN relaxation (5 atoms, 864 k-points, spin-polarised, 7 steps): 18 s on 4 vCPUs (AMD EPYC).", "r²SCAN relaxation, 2 runs (spin-polarised, 5 steps): 16 s (10 atoms, 1,024 k-points) and 18 s (20 atoms, 196 k-points) on 16 vCPUs (AMD EPYC).", "r²SCAN single point (5 atoms, 864 k-points, spin-polarised, light settings): 24 s on 4 vCPUs (AMD EPYC).", "r²SCAN relaxation (5 atoms, 800 k-points, spin-polarised, 9 steps): 3.0 min on 4 vCPUs (AMD EPYC).", "r²SCAN single point with band energies (20 atoms, 512 k-points, bands at 126 k-points, spin-polarised): 38 s on 16 vCPUs (AMD EPYC).", "Together these used 79 vCPU-minutes."]}}